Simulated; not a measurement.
{"formula": "Cu2InAlSe2S2", "space_group": "P1", "property": "piezoelectric response", "method": {"name": "r²SCAN, from the Berry phases and stresses of strained cells, the Born charges and the vibrations at Γ, at 0 K", "program": "dft", "known_error": "In our tests of r²SCAN on three crystals like wurtzite, d₃₃ was 2 to 20% from the measured one, and a soft crystal's coefficients, or those whose electrons' and atoms' parts largely cancel, can be much further off."}, "notes": ["The coefficients are the independent ones of one domain, in Voigt's notation, with x along a and y in the plane of a and b. e is for a held strain, and d for a free crystal.", "The remaining notes are on the crystal's structure and ground state.", "r²SCAN puts Cu's and Ag's filled d levels too high, so such a compound's gap is typically 0.6 to 1.1 eV too narrow, and can close."], "structure": {"cell": {"a": 5.549, "b": 5.551, "c": 6.771, "alpha": 114.16, "beta": 113.85, "gamma": 89.99}, "sites": [["Cu", "1a", 0, 0, 0], ["Cu", "1a", 0.2832, 0.7797, 0.4997], ["In", "1a", 0.7431, 0.2795, 0.4994], ["Al", "1a", 0.5016, 0.5426, 0.9993], ["Se", "1a", 0.1521, 0.1461, 0.7635], ["Se", "1a", 0.8877, 0.4157, 0.2354], ["S", "1a", 0.3633, 0.8808, 0.2343], ["S", "1a", 0.6178, 0.6704, 0.7644]], "relaxed_in": "r²SCAN", "starting_structure": "a calculated one from the Open Quantum Materials Database"}, "values": {"largest_longitudinal_e_C_per_m2": 0.28, "largest_longitudinal_d_pC_per_N": 3.1, "largest_shear_d_pC_per_N": 4.8, "size_of_hydrostatic_d_pC_per_N": 0.9, "largest_longitudinal_g_mV_m_per_N": 33.8, "largest_thickness_coupling_k2_percent": 0.7, "largest_shear_thickness_coupling_k2_percent": 1.0, "largest_clamped_film_e31f_C_per_m2": 0.18, "largest_harvesting_figure_GPa": 0.4, "e_C_per_m2": {"e11": 0.06, "e12": 0.06, "e13": 0.06, "e14": -0.15, "e15": -0.01, "e16": -0.05, "e21": -0.06, "e22": -0.04, "e23": -0.01, "e24": 0.01, "e25": -0.15, "e26": 0.02, "e31": 0.01, "e32": 0.0, "e33": 0.0, "e34": 0.01, "e35": 0.01, "e36": -0.17}, "d_pC_per_N": {"d11": 0.3, "d12": 0.3, "d13": 0.2, "d14": -3.7, "d15": -0.2, "d16": -1.4, "d21": -0.9, "d22": -0.4, "d23": 0.7, "d24": 0.3, "d25": -3.6, "d26": 0.7, "d31": 0.3, "d32": -0.2, "d33": -0.1, "d34": 0.1, "d35": 0.3, "d36": -4.5}}, "ground_state": {"method": "r²SCAN", "program": "dft", "energy_above_hull_meV_per_atom": 42, "magnetic_order": "none"}, "notes_on_the_results": {"notes": ["Elastic constants, with the atoms free and no field: C₁₁ = 96.4, C₁₂ = 58.9, C₁₃ = 61.8, C₂₂ = 96.2, C₂₃ = 61.6, C₃₃ = 97.4, C₄₄ = 41.0, C₅₅ = 41.0 and C₆₆ = 38.9 GPa, among others.", "The longitudinal e is largest in size along (x, y, z) = (0.63, −0.60, 0.49), at +0.28 C/m². Of that, −0.58 comes from the electrons with the atoms held, and +0.86 from the atoms' shifts.", "A plate's most nearly longitudinal thickness vibration has a coupling k² of up to 0.7%, with the plate's normal along (x, y, z) = (0.65, −0.61, 0.45). Along it, the static permittivity with the cell held is 10.2, and the stiffness against stretching is 124 GPa. A shear thickness vibration's k² is up to 1.0%, with the normal along (x, y, z) = (0.78, 0.00, 0.63). Its motion is along (x, y, z) = (0.01, 1.00, −0.02), with an e of 0.19 C/m² in size and a stiffness at zero field of 39.2 GPa. The static permittivity along that normal is 10.3.", "In a film that its substrate holds in the plane, the transverse coefficient e₃₁,f, which is the charge on its faces for a stretch in the plane, is up to 0.18 C/m² in size, with the film's normal along (x, y, z) = (0.09, −0.08, 0.99). With that normal, e₃₁,f is +0.18 C/m² for a stretch along (x, y, z) = (0.71, −0.69, −0.12), against −0.17 for one across that. Of the +0.18, −0.59 comes from the electrons with the atoms held, and +0.77 from the atoms' shifts. The harvesting figure e₃₁,f²/ε is up to 0.4 GPa, with the normal along (x, y, z) = (1.00, 0.04, −0.07), where the film's relative permittivity is 10.0.", "In size, the largest longitudinal d is 3.1 pC/N, along (x, y, z) = (0.64, −0.60, 0.48). The largest voltage coefficient g of a plate with electrodes on its faces, which is d over the free crystal's permittivity, both along its normal, is 33.8 mV m/N, along (x, y, z) = (0.65, −0.60, 0.47). The largest shear coefficient of any cut is 4.8 pC/N in size, with the field along (x, y, z) = (0.77, 0.00, 0.64), and the shear in a plane that contains the field. The hydrostatic coefficient, which is the polarisation that an equal pressure on all sides gives, is 0.9 pC/N in size."]}, "run_times": {"this_property": ["r²SCAN DFPT Γ-point phonons, permittivity and Born charges with their ground state (8 atoms, 150 k-points, 800-point k-mesh for the density and further k-points of its own for the field's response): 4.8 min on 16 vCPUs (AMD EPYC).", "r²SCAN single point with Berry-phase polarisation, 13 runs (8 atoms, 448 k-points): 43 to 63 s each on 16 vCPUs (AMD EPYC), summing to 12 min.", "Together these used 4.4 vCPU-hours."]}}